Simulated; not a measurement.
{"formula": "Tl2ThSnS4", "space_group": "P2/m", "property": "effective masses", "method": {"name": "r²SCAN+rVV10 without spin–orbit coupling or phonons, as the bare bands' conductivity masses, averaged over each edge's carriers at 300 K", "program": "The DFT code and BoltzTraP2 26.3.1", "known_error": "We have no test on the bands of thorium, whose masses depend strongly on the functional."}, "notes": ["A carrier's mass is the harmonic mean over directions.", "The distance to the next band is the least at one k-point, among the states within 0.1 eV of the edge.", "In reality an actinide's 5f bands are much changed by spin–orbit coupling and by correlation, which are left out, so the figures for any edge that is made of them are only a rough guide.", "Coordinates of k are in the reciprocal axes of the conventional cell.", "The remaining notes are on the crystal's structure and ground state.", "Without spin–orbit coupling, a narrow gap in r²SCAN+rVV10 of a compound of Sb, Te, Hg or Tl can be too wide as well as too narrow.", "With spin–orbit coupling a gap in r²SCAN+rVV10 is usually too narrow, so it needn't be nearer the real one than the gap without."], "structure": {"cell": {"a": 7.252, "b": 4.173, "c": 7.674, "beta": 107.82}, "sites": [["Tl", "1a", 0, 0, 0], ["Tl", "1e", 0.5, 0.5, 0], ["Th", "1f", 0, 0.5, 0.5], ["Sn", "1g", 0.5, 0, 0.5], ["S", "2m", 0.2261, 0, 0.7052], ["S", "2n", 0.2507, 0.5, 0.2934]], "relaxed_in": "r²SCAN+rVV10", "starting_structure": "a calculated one from the Alexandria database"}, "values": {"electron_mass_mₑ": 0.35, "electron_masses_by_direction_mₑ": {"at 10° from [10−1]": 1.3, "across that direction": 0.26}, "electron_density_of_states_mass_mₑ": 0.44, "effective_density_of_conduction_states_at_300_K_per_cm3": 7.3e+18, "conduction_bottom_at": "zone-boundary point k = (0.5, 0.5, −0.5)", "distance_to_the_next_conduction_band_eV": 0.11, "hole_mass_mₑ": 0.35, "hole_masses_by_direction_mₑ": {"at 18° from [101]": 0.24, "along b": 0.27, "at 14° from [10−1]": 1.4}, "hole_density_of_states_mass_mₑ": 0.45, "effective_density_of_valence_states_at_300_K_per_cm3": 7.7e+18, "valence_top_at": "zone-boundary point k = (0.5, 0, −0.5)", "distance_to_the_next_valence_band_eV": 1.17}, "ground_state": {"method": "r²SCAN+rVV10", "program": "dft", "energy_above_hull_meV_per_atom": 49, "magnetic_order": "none"}, "run_times": {"this_property": ["r²SCAN+rVV10 single point with band energies, 5 runs (8 atoms, 48 k-points): from 3 s (bands at 75 k-points) to 10 s (bands at 320 k-points) on 16 vCPUs, summing to 33 s.", "BoltzTraP2, band interpolation and Boltzmann transport (8 atoms, 3 bands, 580 irreducible k-points): 5 s on 4 vCPUs (Intel Xeon).", "Together these used 9.1 vCPU-minutes."]}}